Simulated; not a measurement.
{"formula": "Y2OS2", "space_group": "P2_1/c", "property": "point defect", "of": {"defect": "O vacancy"}, "method": {"name": "r²SCAN supercell at one k-point, searched from several starting structures in PBEsol, corrected for its size, and set against HSE06's band edges", "program": "VASP 6.6.1, with our DFT code for the band edges and the permittivity, and pydefect 0.10.1 for the correction", "known_error": "Seven anion vacancies' levels were 0.6 eV from measured ones on average; formation energies were 0.5 eV off for Schottky and Frenkel pairs, nearly all in halides, and a like calculation of neutral oxygen vacancies was 0.8 eV off."}, "notes": ["Charges from +2 to 0 were calculated, in a supercell of 60 atoms whose images lie 9.7 Å apart. There, at one mean-value k-point, away from Γ, VASP relaxed six defect structures with PBEsol, and then, with r²SCAN, the best at each charge that the defect held. A relaxation stops, often at its first step in the second functional, once it is predicted to gain under 4 meV more in the first or 8 meV in the second, and that gain is counted. One that runs out of steps may have up to 50 meV left. The size correction (after Kumagai and Oba) uses a static permittivity of 15.8 to 17.3 by axis.", "The remaining notes are on the crystal's structure and ground state.", "The gap in r²SCAN is typically 20 to 30% too narrow, by our tests."], "caution": "Some of these results are doubtful; see the notes after them.", "structure": {"cell": {"a": 8.282, "b": 6.89, "c": 6.866, "beta": 99.48}, "sites": [["Y", "4e", 0.0757, 0.1444, 0.3217], ["Y", "4e", 0.3612, 0.5541, 0.2497], ["O", "4e", 0.1166, 0.0872, 0.6494], ["S", "4e", 0.1801, 0.6335, 0.5758], ["S", "4e", 0.4241, 0.2234, 0.4694]], "relaxed_in": "r²SCAN", "starting_structure": "a measured one from the Crystallography Open Database"}, "values": {"host_band_gap_eV": 3.58, "stable_charges": [2, 1, 0], "further_charges_may_be_stable": true, "transition_levels": [{"charges": "+2/+1", "above_valence_band_eV": 1.79, "below_conduction_band_eV": 1.79}, {"charges": "+1/0", "above_valence_band_eV": 2.64, "below_conduction_band_eV": 0.94}], "formation_energy_with_fermi_level_at_valence_band_top_eV": {"+2": -2.97, "+1": -1.18, "0": 1.47}, "formation_energy_with_fermi_level_in_mid_gap_eV": 0.61, "growth_for_these_energies": {"favours_the_defect": "most", "chemical_potentials_from_elements_at_0_K_eV": {"O": -5.46}, "in_equilibrium_with": ["the phases into which the crystal would decompose, in its place", "solid Y₂S₃ (structure by analogy)", "solid Y₂O₂S from the Materials Project", "solid Y₃S₄ (structure by analogy)"]}, "opposite_growth": {"chemical_potentials_from_elements_at_0_K_eV": {"O": -2.77}, "in_equilibrium_with": ["the phases into which the crystal would decompose, in its place", "elemental S", "solid Y₂S₃ (structure by analogy)", "solid Y₂O₂S from the Materials Project"], "adds_to_formation_energy_eV": 2.69}, "unpaired_electrons": {"+2": 0, "+1": 1, "0": 0}, "capture_of_a_carrier": {"charge_before": 1, "captures": "hole", "zero_phonon_line_eV": 1.79, "relaxation_energy_eV": 0.72, "mean_phonon_energy_meV": 31, "huang_rhys_factor": 23.5, "classical_barrier_to_nonradiative_capture_eV": 0.41, "emission_peak_if_radiative_eV": 1.08, "emission_width_at_300_K_eV": 0.48}}, "ground_state": {"method": "r²SCAN", "program": "our DFT code", "energy_above_hull_meV_per_atom": 11, "magnetic_order": "none"}, "notes_on_the_results": {"notes": ["Aligned by the mean electrostatic potential, HSE06's valence-band top lies 0.43 eV below r²SCAN's, and its conduction-band bottom 0.19 eV above r²SCAN's, whose gap is 2.97 eV with the supercell's settings. Unless it is said below, a deep level stays put while those edges move, so its depth changes by that edge's shift.", "At a charge of +2, its 4 nearest Y (at first 2.25 to 2.29 Å away) move about 0.25 Å outwards. At a charge of +1, with one unpaired electron and 82% of the atoms' spin on four Y, its 4 nearest Y (at first 2.25 to 2.29 Å away) move about 0.15 Å outwards. At a charge of 0, its 4 nearest Y (at first 2.25 to 2.29 Å away) move about 0.05 Å outwards.", "These energies put the crystal 11 meV per atom above its competing phases of other formulas, which is within the functional's error, so it is taken as level with them, which narrows the chemical potentials' range or fixes them.", "At a charge of +1 the defect can capture a hole from the valence-band top, which frees 1.79 eV. The atoms then move, by 3.5 amu^½ Å in mass-weighted distance, and give 0.72 eV to phonons, so the emission peaks at 1.08 eV. Of that relaxation, 0.22 eV is the correction for the cell's size, mostly for the ions' polarisation beyond it. The motion and its forces are only those within the cell. By the forces that set off that motion, the phonons' mean energy is 31 meV, and so the Huang–Rhys factor is 23. That makes the band 0.35 eV wide at half its height in the cold, and 0.48 eV at 300 K. The two states' parabolas cross 0.41 eV up, which is the classical barrier to capture without light. Any error in HSE06's gap passes into these energies. Stiff modes rule the phonons' mean energy, so the Huang–Rhys factor is a lower bound. In our tests in GaN, this method's emission peaks were 0.15 to 0.9 eV too low.", "No run was made at a negative charge, since the search stops where PBEsol shows no level of the defect's own for more electrons, so such a state isn't ruled out.", "O₂ is taken as no richer than at 1000 K and 1 bar, and all else is at 0 K. With the Fermi level less than 1.48 eV above the valence-band top its energy is below zero, so it would form until it had pushed the Fermi level back.", "HSE06 often makes so wide a gap too narrow, by a few tenths of an eV or, in the widest, by over 2 eV, so levels may lie further from one edge or both than is given, and one just inside the true gap may be missed. The edges' error also passes into the formation energies of charged states, and of those with a shallow or localised carrier."]}, "run_times": {"this_property": ["Our DFT code, r²SCAN single point (20 atoms, 24 k-points): 11 s on 4 vCPUs (AMD EPYC).", "Our DFT code, HSE06 single point with band energies (20 atoms, 24 k-points, bands at 1 k-point): 1.8 min on 16 vCPUs (AMD EPYC).", "Our DFT code, r²SCAN single point with band energies (20 atoms, 54 k-points, bands at 4 k-points): 18 s on 4 vCPUs (AMD EPYC).", "Our DFT code, r²SCAN DFPT Γ-point phonons, permittivity and Born charges with their ground state (20 atoms, 24 k-points, further k-points of its own for the field's response): 55 s on 16 vCPUs (AMD EPYC).", "pydefect, finite-size charge corrections, 8 runs: 2 to 3 s each on 4 vCPUs (AMD EPYC), summing to 21 s.", "Its runs, timed or not, include those on the perfect crystal, and any on an element, but not those behind its hull of competing phases."]}}